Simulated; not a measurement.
{"series": "Capture at the levels of Ge_Si–Cu_i in α-quartz SiO₂", "what_changes": "the charge", "about": "These values are gathered from the members' own records, and the series may have further members that aren't given here. A pair of members is compared in the methods that have both. The methods disagree on it if two put it in opposite orders, each by more than any stated margin, and it's otherwise too close to tell if one is within that margin. Signs are counted likewise. A percentage is null where the mean size is within the margin. Agreement between methods doesn't show that they're right.", "quantities": [{"quantity": "the level above the valence band, in eV", "methods_and_checks": ["DFT, in supercells of 120 to 224 sites, with the screened hybrid HSE06, r²SCAN with 1/ε∞ of exact exchange (DD-r²SCAN), the middle-range hybrid HISS and plain r²SCAN. Each has its own band edges and its own curves, along the line between the two charges' minima. A small v is a vacancy. HSE06's levels passed their lab check, missing 55 measured ones, mostly in Si, Ge and GaN, by 0.13 eV on average (10% of the gap), while HISS's and r²SCAN's failed it. HSE06's differences within a host missed by 0.14 eV, nearly their own mean size, its only three in oxides were about 0.4 eV too shallow, and no gate oxide or silicon nitride was checked."], "members": [{"member": "(+2/+1)", "note": "Its own record has further notes.", "HSE06": 1.54, "r²SCAN": 0.7}, {"member": "(+1/0)", "note": "0 is never the stable charge. Its own record has further notes.", "HSE06": 5.55, "r²SCAN": 4.42}], "agreement": {"margin": 0.03, "r²SCAN against HSE06": {"on_each_member's_sign": {"agree": 2, "disagree": 0}, "on_each_pair's_order": {"disagree": 0}, "mean_difference": -0.985, "mean_absolute_difference_as_percent_of_the_mean_size": 27.8, "mean_absolute_difference_in_changes_between_members_as_percent_of_their_mean_size": 7.2}}}, {"quantity": "the mean of the two charges' relaxation energies, in eV", "methods_and_checks": ["DFT, in supercells of 120 to 224 sites, with the screened hybrid HSE06, r²SCAN with 1/ε∞ of exact exchange (DD-r²SCAN), the middle-range hybrid HISS and plain r²SCAN. Each has its own band edges and its own curves, along the line between the two charges' minima. A small v is a vacancy. These missed their lab check: 20 in HSE06, mostly in GaN, were too large by 0.17 eV on average (53% of their mean), as an offset and not a factor, though changes within a host were good to 28%."], "members": [{"member": "(+2/+1)", "note": "Its own record has further notes. r²SCAN's rests on an extended curve.", "HSE06": 1.28, "r²SCAN": 1.17}, {"member": "(+1/0)", "note": "0 is never the stable charge. Its own record has further notes. HSE06's and r²SCAN's rest on an extended curve.", "HSE06": 2.35}]}, {"quantity": "the classical barrier to capturing a hole, in eV, where the level is in the gap and the curves give one under 2.5", "methods_and_checks": ["DFT, in supercells of 120 to 224 sites, with the screened hybrid HSE06, r²SCAN with 1/ε∞ of exact exchange (DD-r²SCAN), the middle-range hybrid HISS and plain r²SCAN. Each has its own band edges and its own curves, along the line between the two charges' minima. A small v is a vacancy. These missed their lab check: half of 16 in HSE06 were 0.12 to 2.3 eV where the measured activation energy is under 0.09, so a high one doesn't show that the real capture is slow."], "members": [{"member": "(+2/+1)", "note": "Its own record has further notes. r²SCAN's rests on an extended curve.", "HSE06": 0.02, "r²SCAN": 0.05}, {"member": "(+1/0)", "note": "0 is never the stable charge. Its own record has further notes."}]}]}